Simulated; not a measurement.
{"material": "amorphous SiO₂/largely crystalline HfO₂ with an oxide layer of 75% Sn and 25% Al", "family": "dipole layers between amorphous silica and largely crystalline hafnia", "design": {"dopant": "Sn", "codopant": "Al", "share": 25}, "added_cations_1e14_per_cm2": {"Al": 1.81, "Sn": 5.44}, "method": "Learned potentials made this structure. NEP89 quenched the two films, and PET-MAD relaxed them, and then, with every mass set to 25 u, melted the middle of the stack at 5000 K, held it at 3200 K for 4.5 ps, cooled it to 1400 K in 9 ps and then to 100 K, and relaxed it. r²SCAN at 500 eV (PAW, Γ point, dipole correction) then relaxed it for up to 12 steps, towards 0.12 eV/Å. Atoms tagged 0 stayed where the potentials put them, and those tagged 2 moved as one body. The undoped stacks' and crystalline oxides' values were calculated beforehand in the DFT code, with the same PAW files. A threshold shift is the vacuum step of a blank, which is the same stack with a layer of HfO₂, less this stack's.", "check_against_measurements": "This method missed its check: for six elements, differences between mean shifts were 0.32 V off, where 0.25 was allowed and predicting no change gives 0.44. That supports a large change's direction, and not its size. The other quantities are unchecked. Measured with Al alone, in other stacks: +40 mV for each 10¹⁴/cm² (Suarez-Segovia et al., IEEE Electron Device Letters), and +0.12 V for 0.56 nm of its oxide (Zheng et al., IEEE Transactions on Electron Devices, 2022). No measured shift was compared for Sn.", "limits": "There is no silicon channel, gate metal or fixed charge, and the layer was put at the interface by hand. The potentials have no explicit long-range electrostatics. PET-MAD's energies favour large dipoles more than r²SCAN's do, so it probably exaggerates differences between layers. The slab's free faces can set its gap. The melt's height is fixed by an assumed volume for each oxide, which the added thickness mostly repeats.", "note": "This is one small glass. Its step scatters from glass to glass by 0.6 to 1.2 V, depending on the layer, so only the mean of many is a prediction. A state's shares are as the DFT code divides it among the atoms, and another division would give other shares.", "zero_of_the_shifts": "The blank only adds HfO₂ to HfO₂, which should shift nothing, yet its vacuum step lies 0.26 ± 0.05 V from that of the stack with no layer, for an unknown cause. So the zero of these shifts is unsure by about that much, and those from the blank were mostly more negative than the measured ones.", "threshold_shift_of_all_cells_V": {"mean": 0.015, "standard_error": 0.067, "cells": 117, "mean_from_the_stack_with_no_layer": 0.282}, "r2SCAN": {"vacuum_step_hafnia_less_silica_eV": -1.946, "slab_gap_eV": 2.131, "highest_filled_state_shares": {"Si": 0.0, "O": 0.95, "Hf": 0.05, "Sn": 0.0, "Al": 0.0}, "lowest_empty_state_shares": {"Si": 0.01, "O": 0.55, "Hf": 0.06, "Sn": 0.38, "Al": 0.0}, "threshold_shift_V": 0.094, "largest_force_left_eV_per_angstrom": 0.371, "dopants": {"Al": {"effective_coordination_number": 3.88, "oxygen_bond_angstrom": 1.777, "share_of_its_oxygens_on_Si": 0.25, "share_of_its_oxygens_on_Hf": 0.5}, "Sn": {"effective_coordination_number": 4.89, "oxygen_bond_angstrom": 2.031, "share_of_its_oxygens_on_Si": 0.32, "share_of_its_oxygens_on_Hf": 0.55}}, "Si_O_Si_bridges": 42, "oxygens_on_one_Si": 12, "O_O_bonds": 0}, "structure_from_the_learned_potentials": {"cell_angstrom": [10.5, 10.5, 29.0], "elements": "Si Si Si O O O O O Si O O O O O O O O O Si O Si O O O Si O O O O O Si O Si O O Si Si O Si Si Si O O O Si O O O Si O O Si O Si Si O O O O O O O O Si O O O Si Si O Si Si Hf O O Hf Hf O Hf O O O O O O Hf O Hf O Hf Hf O O Hf Hf O O O O Hf O O Hf O O O O Hf Hf Hf O Hf O O O O O Hf O O O O O Hf O Hf Hf O Hf O O O Hf O Hf O O O O O Hf O O O O O Sn O O Sn O Al O O O O Sn Sn O O O O O Sn O Sn Al", "tags": "10100011001001011011010010101011010110001111011001101101000110010101100012212221222112122222121212221112112111221111212111212122111122222121112111111111111111111111111", "positions_angstrom": [[5.868, 7.486, 11.35], [5.356, 6.507, 5.801], [5.22, 2.589, 8.952], [4.18, 5.397, 5.64], [1.628, 4.806, 5.568], [1.114, 8.47, 7.735], [4.93, 4.252, 8.982], [4.771, 4.502, 12.064], [8.049, 5.33, 6.012], [6.78, 2.412, 8.465], [0.19, 2.163, 12.282], [6.089, 2.103, 5.949], [2.906, 4.525, 7.864], [2.491, 0.613, 12.6], [0.042, 10.028, 5.936], [8.905, 5.567, 13.886], [4.416, 7.085, 11.983], [6.75, 5.894, 5.207], [3.617, 5.378, 8.981], [7.826, 9.052, 14.072], [1.043, 8.726, 6.143], [5.572, 7.75, 9.731], [2.514, 9.02, 5.583], [9.442, 9.755, 8.269], [0.252, 1.792, 9.435], [4.476, 9.098, 7.487], [6.311, 8.957, 11.907], [7.927, 3.803, 6.521], [8.073, 0.547, 12.337], [8.487, 1.21, 6.718], [9.553, 4.268, 10.705], [1.625, 1.349, 10.181], [0.017, 8.71, 8.893], [1.012, 5.74, 15.224], [3.513, 2.834, 5.927], [1.724, 1.746, 11.759], [0.652, 5.161, 16.674], [0.571, 7.324, 5.482], [4.574, 1.642, 6.3], [4.758, 7.742, 8.321], [4.369, 2.951, 11.855], [10.486, 3.34, 9.723], [4.934, 2.208, 10.511], [4.848, 2.133, 13.187], [0.358, 5.767, 5.921], [0.052, 5.204, 11.543], [9.534, 1.044, 10.245], [5.62, 6.753, 7.383], [9.351, 6.058, 8.447], [6.853, 4.069, 14.106], [8.764, 5.067, 9.531], [4.083, 9.208, 5.906], [3.0, 5.433, 10.443], [10.456, 8.785, 11.819], [9.804, 0.37, 7.14], [9.661, 7.404, 9.209], [4.896, 7.964, 5.182], [0.142, 5.61, 7.542], [4.504, 1.344, 7.905], [8.845, 8.563, 11.647], [2.486, 5.601, 13.055], [0.369, 1.413, 7.845], [4.37, 0.25, 5.482], [3.602, 5.684, 11.943], [9.456, 5.36, 5.186], [0.66, 9.004, 10.343], [3.315, 7.041, 8.487], [9.585, 0.966, 11.878], [7.745, 9.41, 12.512], [8.207, 6.273, 7.333], [3.06, 4.377, 6.241], [7.349, 2.369, 6.929], [7.984, 9.906, 15.809], [9.951, 5.222, 23.762], [6.454, 8.029, 23.818], [8.187, 10.255, 19.677], [1.204, 9.18, 23.387], [9.953, 10.472, 23.763], [8.202, 3.929, 23.391], [3.146, 6.238, 20.027], [1.203, 7.71, 21.996], [1.201, 5.185, 21.804], [2.952, 5.222, 23.758], [2.945, 0.302, 17.563], [6.618, 3.885, 19.619], [2.953, 1.346, 22.288], [4.788, 6.15, 18.003], [8.205, 9.179, 23.391], [6.45, 2.779, 23.818], [6.452, 1.343, 22.293], [1.202, 3.93, 23.386], [8.2, 2.458, 22.005], [6.4, 1.122, 20.182], [2.954, 6.596, 22.288], [8.301, 5.132, 19.729], [4.711, 10.435, 21.805], [4.588, 8.653, 18.406], [2.954, 8.032, 23.813], [4.708, 5.186, 21.806], [4.703, 3.93, 23.388], [4.32, 3.28, 18.556], [6.396, 6.371, 20.086], [1.308, 10.385, 19.66], [8.203, 7.709, 22.002], [6.554, 9.082, 19.737], [9.628, 4.559, 16.595], [8.202, 5.182, 21.808], [6.537, 7.662, 18.148], [9.918, 7.692, 18.567], [2.858, 2.457, 17.303], [4.705, 7.71, 22.0], [9.95, 1.344, 22.291], [3.464, 7.71, 16.463], [1.139, 8.938, 17.997], [6.63, 6.367, 16.133], [6.279, 8.907, 16.507], [8.202, 10.433, 21.808], [6.366, 2.324, 18.369], [6.452, 5.22, 23.765], [9.972, 1.15, 20.219], [0.871, 6.418, 17.754], [2.791, 9.002, 19.939], [1.201, 10.435, 21.804], [4.362, 9.616, 16.492], [9.956, 8.031, 23.814], [4.649, 10.257, 19.689], [4.706, 9.18, 23.389], [1.2, 2.459, 21.997], [2.844, 7.518, 18.478], [9.803, 6.513, 20.187], [5.327, 0.661, 17.909], [2.701, 9.778, 15.162], [6.454, 6.593, 22.292], [4.703, 2.46, 21.999], [9.952, 6.594, 22.29], [6.453, 10.47, 23.767], [2.954, 10.472, 23.757], [8.253, 6.44, 18.171], [2.951, 2.782, 23.812], [5.064, 0.37, 15.012], [4.808, 5.017, 19.652], [2.987, 1.067, 20.162], [9.953, 2.781, 23.815], [0.005, 10.263, 12.473], [8.361, 8.953, 17.919], [1.714, 4.048, 17.211], [1.201, 10.404, 16.393], [0.63, 7.76, 12.814], [6.779, 3.415, 16.668], [0.503, 5.878, 13.331], [9.977, 9.198, 19.913], [7.623, 4.977, 12.679], [4.135, 2.65, 15.733], [9.469, 3.721, 19.179], [1.773, 1.706, 15.544], [2.736, 3.008, 11.864], [6.041, 2.34, 14.934], [3.29, 1.069, 14.316], [9.941, 9.891, 15.847], [7.621, 1.235, 15.309], [0.758, 1.348, 18.042], [8.244, 1.302, 18.264], [8.367, 3.742, 11.67], [7.927, 4.951, 15.662], [6.897, 6.325, 11.801], [4.501, 5.937, 15.835], [9.794, 2.11, 18.739]]}, "structure_after_r2SCAN": {"cell_angstrom": [10.5, 10.5, 29.0], "elements": "Si Si Si O O O O O Si O O O O O O O O O Si O Si O O O Si O O O O O Si O Si O O Si Si O Si Si Si O O O Si O O O Si O O Si O Si Si O O O O O O O O Si O O O Si Si O Si Si Hf O O Hf Hf O Hf O O O O O O Hf O Hf O Hf Hf O O Hf Hf O O O O Hf O O Hf O O O O Hf Hf Hf O Hf O O O O O Hf O O O O O Hf O Hf Hf O Hf O O O Hf O Hf O O O O O Hf O O O O O Sn O O Sn O Al O O O O Sn Sn O O O O O Sn O Sn Al", "tags": "10100011001001011011010010101011010110001111011001101101000110010101100012212221222112122222121212221112112111221111212111212122111122222121112111111111111111111111111", "positions_angstrom": [[5.974, 7.483, 11.318], [5.356, 6.507, 5.801], [5.226, 2.575, 8.922], [4.18, 5.397, 5.64], [1.628, 4.806, 5.568], [1.114, 8.47, 7.735], [4.938, 4.233, 8.978], [4.899, 4.466, 12.075], [8.049, 5.33, 6.012], [6.78, 2.412, 8.465], [0.356, 2.104, 12.296], [6.089, 2.103, 5.949], [2.906, 4.525, 7.864], [2.629, 0.463, 12.398], [0.042, 10.028, 5.936], [9.091, 5.612, 13.813], [4.557, 7.067, 12.033], [6.75, 5.894, 5.207], [3.646, 5.373, 8.964], [8.021, 9.044, 14.101], [1.043, 8.726, 6.143], [5.59, 7.771, 9.737], [2.514, 9.02, 5.583], [9.442, 9.755, 8.269], [0.338, 1.798, 9.41], [4.476, 9.098, 7.487], [6.447, 8.924, 11.955], [7.927, 3.803, 6.521], [8.212, 0.508, 12.347], [8.487, 1.21, 6.718], [9.712, 4.284, 10.671], [1.743, 1.359, 10.106], [0.017, 8.71, 8.893], [1.148, 5.888, 15.198], [3.513, 2.834, 5.927], [1.846, 1.699, 11.678], [0.798, 5.273, 16.623], [0.571, 7.324, 5.482], [4.574, 1.642, 6.3], [4.758, 7.742, 8.321], [4.476, 2.933, 11.826], [10.644, 3.349, 9.726], [4.994, 2.174, 10.498], [4.952, 2.097, 13.185], [0.358, 5.767, 5.921], [0.211, 5.256, 11.486], [9.655, 1.045, 10.264], [5.62, 6.753, 7.383], [9.351, 6.058, 8.447], [7.068, 4.082, 13.985], [8.836, 5.033, 9.538], [4.083, 9.208, 5.906], [3.111, 5.433, 10.472], [10.595, 8.762, 11.796], [9.804, 0.37, 7.14], [9.656, 7.406, 9.221], [4.896, 7.964, 5.182], [0.142, 5.61, 7.542], [4.504, 1.344, 7.905], [8.985, 8.506, 11.68], [2.679, 5.536, 13.111], [0.369, 1.413, 7.845], [4.37, 0.25, 5.482], [3.751, 5.667, 11.946], [9.456, 5.36, 5.186], [0.729, 9.002, 10.313], [3.315, 7.041, 8.487], [9.722, 0.936, 11.884], [7.898, 9.374, 12.522], [8.207, 6.273, 7.333], [3.06, 4.377, 6.241], [7.349, 2.369, 6.929], [8.195, 9.981, 15.781], [10.145, 5.345, 23.699], [6.649, 8.152, 23.755], [8.388, 10.398, 19.647], [1.399, 9.303, 23.324], [10.147, 10.595, 23.7], [8.396, 4.052, 23.328], [3.359, 6.31, 19.852], [1.397, 7.833, 21.933], [1.396, 5.309, 21.741], [3.146, 5.345, 23.695], [3.115, 0.433, 17.546], [6.82, 3.965, 19.557], [3.147, 1.47, 22.225], [5.303, 6.104, 17.942], [8.399, 9.302, 23.328], [6.644, 2.902, 23.756], [6.646, 1.466, 22.23], [1.396, 4.053, 23.323], [8.395, 2.582, 21.942], [6.604, 1.234, 20.108], [3.148, 6.719, 22.225], [8.482, 5.252, 19.659], [4.905, 10.558, 21.742], [4.699, 8.696, 18.305], [3.148, 8.155, 23.75], [4.902, 5.31, 21.743], [4.897, 4.053, 23.325], [4.528, 3.354, 18.476], [6.6, 6.49, 20.044], [1.487, 10.521, 19.619], [8.398, 7.832, 21.939], [6.706, 9.195, 19.716], [9.803, 4.603, 16.536], [8.396, 5.306, 21.745], [6.71, 7.825, 18.235], [10.057, 7.82, 18.488], [3.088, 2.671, 17.156], [4.9, 7.834, 21.937], [10.145, 1.467, 22.228], [3.672, 7.417, 16.392], [1.305, 9.042, 17.911], [6.652, 6.292, 15.606], [6.428, 8.965, 16.418], [8.396, 10.557, 21.745], [6.579, 2.385, 18.338], [6.646, 5.343, 23.702], [10.164, 1.266, 20.121], [1.011, 6.518, 17.713], [2.941, 9.086, 19.861], [1.395, 10.558, 21.741], [4.586, 9.756, 16.518], [10.15, 8.155, 23.751], [4.776, 10.338, 19.671], [4.901, 9.303, 23.326], [1.395, 2.582, 21.934], [2.904, 7.594, 18.426], [9.943, 6.653, 20.076], [5.521, 0.684, 17.906], [2.941, 9.764, 15.173], [6.648, 6.717, 22.229], [4.898, 2.584, 21.936], [10.146, 6.718, 22.227], [6.648, 10.593, 23.704], [3.148, 10.596, 23.694], [8.364, 6.542, 18.007], [3.145, 2.905, 23.749], [4.889, 1.004, 15.426], [5.048, 5.058, 19.652], [3.18, 1.159, 20.099], [10.147, 2.905, 23.752], [0.128, 10.224, 12.487], [8.493, 9.09, 17.885], [1.882, 4.171, 17.172], [1.425, 10.569, 16.394], [0.837, 7.759, 12.773], [7.004, 3.491, 16.595], [0.696, 5.886, 13.272], [10.16, 9.317, 19.826], [7.814, 5.022, 12.574], [4.366, 3.807, 15.73], [9.667, 3.852, 19.122], [2.167, 1.834, 15.417], [2.85, 2.942, 11.923], [6.143, 2.564, 14.888], [3.384, 0.942, 14.086], [10.164, 10.146, 15.803], [7.538, 1.194, 15.223], [0.956, 1.519, 17.941], [8.449, 1.414, 18.189], [8.581, 3.729, 11.682], [8.147, 4.974, 15.532], [7.025, 6.32, 11.72], [4.789, 5.792, 16.034], [9.986, 2.251, 18.662]]}, "run_times": ["melt and quench of 2 cells with the learned potential PET-MAD, 64 runs (167 atoms): 3,048 to 6,376 s each on 4 vCPUs (AMD EPYC, Intel Xeon).", "r²SCAN relaxation, 128 runs (167 atoms): 121 to 1,069 s each on 16 vCPUs (AMD EPYC, Intel Xeon).", "HSE06 single point, 2 runs (167 atoms): 649 to 962 s each on 16 vCPUs (Intel Xeon)."]}